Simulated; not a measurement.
{"formula": "MgTiPt4Zn2", "space_group": "P4/mmm", "property": "optical response and colour of a metal", "method": {"name": "r²SCAN", "program": "dft", "known_error": "In our tests on 21 metals, its reflectance near 633 nm missed the measured one by 4 percentage points in the median, but by 19 to 28 in copper, TiN and AuAl₂, and in an earlier test by 38 in VN."}, "notes": ["The spectrum is that of independent particles, without local fields or spin–orbit coupling. The free electrons' damping isn't calculated, but taken as 0.1 eV. The transitions between bands are smeared by 0.1 eV, and their lifetimes, which would smooth peaks and dips, are left out.", "A reflectance is a flat surface's at normal incidence, and the colour is that of its mirror reflection in daylight. They and ε are means over polarisations. The film is free-standing and has that mean ε, and the sunlight is AM1.5G. The sphere is far smaller than the wavelength, and a value for a range is a mean over photon energy. The dip is the lowest clear local minimum from 390 to 750 nm, and its place is only rough.", "The lowest plasmon is taken as the first energy at which ε₁ rises through zero with an ε₂ under 2, or under 5 if that zero is sharp. The strongest peak of energy loss can lie far higher. Over 8 eV ε₁ often grazes zero, so the plasmon can be many eV wide, and another zero could have counted. Its energy hasn't been tested against measurement."], "structure": {"cell": {"a": 4.547, "c": 5.739}, "sites": [["Mg", "1a", 0, 0, 0], ["Ti", "1d", 0.5, 0.5, 0.5], ["Pt", "4i", 0, 0.5, 0.2509], ["Zn", "1b", 0, 0, 0.5], ["Zn", "1c", 0.5, 0.5, 0]], "relaxed_in": "r²SCAN", "starting_structure": "a calculated one from the Open Quantum Materials Database"}, "values": {"unscreened_plasma_energy_of_free_electrons_eV": 5.21, "least_unscreened_plasma_energy_over_polarisations_eV": 1.97, "polarisation_of_plasmon_and_onset": "across c", "lowest_plasmon_eV": 18.25, "interband_onset_eV": null, "reflectance_percent": {"450 nm": 54, "550 nm": 49, "633 nm": 51, "650 nm": 51}, "permittivity_at_633_nm": {"ε1": 1.3, "ε2": 18}, "dip_in_reflectance": {"wavelength_nm": 550, "reflectance_percent": 49}, "interband_ε2": {"0.5 eV": 44, "0.75 eV": 46, "1 eV": 32, "1.25 eV": 26, "1.5 eV": 21, "2 eV": 17, "3 eV": 17, "5 eV": 9.0}, "colour_CIELAB": {"L*": 76, "a*": 2, "b*": -4, "C*": 4}, "sunlight_absorbed_by_an_opaque_piece_percent": 40, "daylight_through_a_10_nm_film_percent": 25, "width_of_hyperbolic_range_eV": 0.24, "absorption_of_a_small_sphere_in_water_um2_per_um3": {"400 to 700 nm": 13, "700 to 1350 nm": 5.7}, "mean_interband_ε2_from_800_to_2500_nm": 33}, "ground_state": {"method": "r²SCAN", "program": "dft", "energy_above_hull_meV_per_atom": 32, "magnetic_order": "none"}, "notes_on_the_results": {"notes": ["The free electrons' plasma energy is 5.21 eV (6.2 across c and 2.0 along c). The plasmon is given for light polarised across c, where the crystal conducts best. That polarisation's ε₁ first rises through zero at 1.95 eV, but with an ε₂ of 18 that is too damped to count as a plasmon. The lowest zero that is sharp, or has little loss, is the plasmon at 18.25 eV.", "For light polarised across c, the ε₂ of the transitions between bands is already over 1 at 0.3 eV, the lowest energy that is looked at, so no onset is given. A clear window, in which it stays under 1 just above the plasmon, is looked for only where the plasmon lies under 5 eV.", "At 633 nm, depending on the polarisation, it reflects 52% across c and 48% along c, a contrast of 4 points.", "The absorption of a small sphere of it in water has no strong, clear peak between 0.5 and 5 eV, but rises to 59 μm² per μm³ by 5 eV. The sphere's plasmon needs ε₁ near −3.5 and a small ε₂.", "From 0.36 eV to 0.60 eV the crystal is hyperbolic: ε₁ is negative for one polarisation and positive for another, and in both larger in size than ε₂. The loss matters least at 0.52 eV, where ε is −115 + 70i across c and 54 + 46i along c. Its lower end is set by the positive ε₁, and just beyond it ε is 41 + 43i along c. Its upper end is set by the positive ε₁, and just beyond it ε is 61 + 61i along c."]}, "run_times": {"this_property": ["r²SCAN single point with independent-particle optics (8 atoms, 490 k-points, 245-point k-mesh for the optics, 124 bands, k·p interpolation between the k-points): 64 s on 4 vCPUs (AMD EPYC)."]}}